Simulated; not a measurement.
{"formula": "Pb4Zr3TiO12", "space_group": "Cm", "property": "band gap under pressure", "method": {"name": "r²SCAN, from cells of slightly less and more volume with the shape and atoms relaxed, at 0 K", "program": "dft", "known_error": "In our tests of r²SCAN on nine mostly stiff crystals without moments, the gap's dE/d ln V was on average 1.0 eV from the measured one and its dE/dP 7 meV per GPa, though a soft crystal's error per GPa can be many times that."}, "notes": ["The slopes leave out spin–orbit coupling, which can change them.", "The remaining notes are on the crystal's structure and ground state.", "In a wide-gap oxide of Ti, V, Nb, Ta, Mo or W, the gap in r²SCAN is typically 0 to 15% below the measured edge of absorption, by our tests.", "With spin–orbit coupling a gap in r²SCAN is usually too narrow, so it needn't be nearer the real one than the gap without."], "structure": {"cell": {"a": 11.717, "b": 11.62, "c": 4.187, "beta": 91.04}, "sites": [["Pb", "2a", 0, 0, 0], ["Pb", "2a", 0.4882, 0, 0.0007], ["Pb", "4b", 0.2388, 0.2431, 0.9941], ["Zr", "2a", 0.7169, 0, 0.5518], ["Zr", "4b", 0.4684, 0.2524, 0.5506], ["Ti", "2a", 0.2217, 0, 0.5313], ["O", "2a", 0.2031, 0, 0.1003], ["O", "2a", 0.697, 0, 0.0725], ["O", "4b", 0.0772, 0.3811, 0.5991], ["O", "4b", 0.085, 0.1171, 0.6028], ["O", "4b", 0.324, 0.1224, 0.5955], ["O", "4b", 0.3277, 0.3656, 0.5997], ["O", "4b", 0.4475, 0.2468, 0.0699]], "relaxed_in": "r²SCAN", "starting_structure": "a calculated one from the Open Quantum Materials Database"}, "values": {"gap_slope_with_pressure_meV_per_GPa": -14.8, "gap_slope_with_log_volume_eV": 1.81, "least_direct_gap_slope_with_log_volume_eV": null, "hydrostatic_bulk_modulus_GPa": 122}, "ground_state": {"method": "r²SCAN", "program": "dft", "energy_above_hull_meV_per_atom": 34, "band_gap_eV": 3.36, "band_gap_with_spin_orbit_eV": 3.11, "magnetic_order": "none"}, "notes_on_the_results": {"notes": ["With 2% less and more volume (steps of 0.02 in ln V), and the shape and atoms relaxed, the pressure changes by +2.59 and −2.30 GPa, which is a bulk modulus of 122 GPa. Each 1% of volume changes a by 0.34%, b by 0.25% and c by 0.41%, and the angles too.", "The r²SCAN gap changes by −38 meV when squeezed and by +35 meV when stretched, so dE/d ln V is 1.81 eV and dE/dP is −14.8 meV per GPa.", "The least direct gap is given no slope, since the cell folds the bands of a smaller one."]}, "run_times": {"this_property": ["r²SCAN relaxation in a fixed cell, 9 runs (20 atoms, 135 k-points): from 17 s (1 step) to 57 s (6 steps) on 16 vCPUs (AMD EPYC), summing to 6.1 min.", "r²SCAN single point with band energies, 3 runs (20 atoms, 40 k-points, bands at 24 k-points): 25 to 28 s each on 4 vCPUs (AMD EPYC), summing to 80 s.", "Together these used 1.7 vCPU-hours."]}}